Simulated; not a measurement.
{"formula": "MgHfB4", "space_group": "P6/mmm", "property": "optical response and colour of a metal", "method": {"name": "r²SCAN", "program": "dft", "known_error": "In our tests on 21 metals, its reflectance near 633 nm missed the measured one by 4 percentage points in the median, but by 19 to 28 in copper, TiN and AuAl₂, and in an earlier test by 38 in VN."}, "notes": ["The spectrum is that of independent particles, without local fields or spin–orbit coupling. The free electrons' damping isn't calculated, but taken as 0.1 eV. The transitions between bands are smeared by 0.1 eV, and their lifetimes, which would smooth peaks and dips, are left out.", "A reflectance is a flat surface's at normal incidence, and the colour is that of its mirror reflection in daylight. They and ε are means over polarisations. The film is free-standing and has that mean ε, and the sunlight is AM1.5G. The sphere is far smaller than the wavelength, and a value for a range is a mean over photon energy. The dip is the lowest clear local minimum from 390 to 750 nm, and its place is only rough.", "The lowest plasmon is taken as the first energy at which ε₁ rises through zero with an ε₂ under 2, or under 5 if that zero is sharp. The strongest peak of energy loss can lie far higher. Over 8 eV ε₁ often grazes zero, so the plasmon can be many eV wide, and another zero could have counted. Its energy hasn't been tested against measurement."], "values": {"unscreened_plasma_energy_of_free_electrons_eV": 4.89, "least_unscreened_plasma_energy_over_polarisations_eV": 4.59, "polarisation_of_plasmon_and_onset": "along c", "lowest_plasmon_eV": 19.98, "interband_onset_eV": 0.82, "reflectance_percent": {"450 nm": 35, "550 nm": 33, "633 nm": 39, "650 nm": 41}, "permittivity_at_633_nm": {"ε1": 2.6, "ε2": 11}, "dip_in_reflectance": {"wavelength_nm": 400, "reflectance_percent": 33}, "interband_ε2": {"0.5 eV": 9.3, "0.75 eV": 7.9, "1 eV": 8.4, "1.25 eV": 10, "1.5 eV": 12, "2 eV": 10, "3 eV": 8.1, "5 eV": 7.2}, "colour_CIELAB": {"L*": 66, "a*": 3, "b*": 0, "C*": 3}, "sunlight_absorbed_by_an_opaque_piece_percent": 54, "daylight_through_a_10_nm_film_percent": 42, "width_of_hyperbolic_range_eV": 0.0, "absorption_of_a_small_sphere_in_water_um2_per_um3": {"400 to 700 nm": 16, "700 to 1350 nm": 10}, "mean_interband_ε2_from_800_to_2500_nm": 9.3}, "structure": {"cell": {"a": 3.109, "c": 7.04}, "sites": [["Mg", "1a", 0, 0, 0], ["Hf", "1b", 0, 0, 0.5], ["B", "4h", "1/3", "2/3", 0.254]], "relaxed_in": "r²SCAN", "starting_structure": "a calculated one, made by putting other elements into a structure from the Materials Project or the Crystallography Open Database and relaxing it with the learned potential PET-OMat"}, "ground_state": {"method": "r²SCAN", "program": "dft", "energy_above_hull_meV_per_atom": 29, "magnetic_order": "none"}, "notes_on_the_results": {"notes": ["The free electrons' plasma energy is 4.89 eV (4.6 across c and 5.4 along c). The plasmon is given for light polarised along c, where the crystal conducts best. That polarisation's ε₁ first rises through zero at 1.50 eV, but with an ε₂ of 9.2 that is too damped to count as a plasmon. The lowest zero that is sharp, or has little loss, is the plasmon at 19.98 eV.", "Up to 8 eV, the mean ε₂ of the transitions between bands has local peaks of 13 at 1.6 eV, 11 at 4.2 eV and 9.8 at 5.5 eV. For light polarised along c, the ε₂ of the transitions between bands first reaches 1 at 0.82 eV. A clear window, in which it stays under 1 just above the plasmon, is looked for only where the plasmon lies under 5 eV.", "At 633 nm, depending on the polarisation, it reflects 43% across c and 33% along c, a contrast of 9 points by the unrounded values.", "Between 0.5 and 5 eV, a small sphere of it in water absorbs with its most prominent peak at 4.88 eV, where its cross-section for each volume is 46 μm² per μm³ and ε is 1.1 + 7.0i for the polarisation that absorbs most. The sphere's plasmon needs ε₁ near −3.5 and a small ε₂.", "From 1.11 eV to 1.50 eV, ε₁ is negative for one polarisation and positive for another, and that is the widest of several such stretches. But to count as hyperbolic it has to be larger in size than ε₂ in both, and no such range is 0.05 eV wide. Within that stretch it comes nearest at 1.29 eV, where ε is 3.8 + 13i across c and −2.4 + 8.4i along c."]}, "run_times": {"this_property": ["r²SCAN single point with independent-particle optics (6 atoms, 1,176 k-points, 51 bands, k·p interpolation between the k-points): 25 s on 4 vCPUs (AMD EPYC)."]}}